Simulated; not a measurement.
{"formula": "Sr2Co2O5", "space_group": "P4/mmm", "property": "band gap", "method": {"name": "HSE06, without phonons or spin–orbit coupling", "program": "dft", "known_error": "In our tests on 44 magnetic insulators of 3d metals, HSE06 missed the measured gap, mostly an edge of absorption, by 0.7 eV on average, and was usually too wide."}, "notes": ["Whether the gap is direct is judged in the zone of the magnetic cell, which is twice as large as the crystal's primitive cell and folds its bands.", "Excitations within a partly filled d shell can absorb light far below this gap.", "The remaining notes are on the crystal's structure and ground state.", "r²SCAN+U can choose the wrong magnetic order, or give one to a crystal that really has none."], "caution": "The crystal's structure or ground state is in some doubt; see the notes after the results.", "values": {"band_gap_eV": 2.53, "gap_type": "direct", "least_direct_gap_eV": 2.53, "sizes_of_the_largest_moments_within_atomic_spheres_μB": {"Co": 2.93}}, "measured": ["Measured on SrCoO2.5 (Ima2): ordered moment 3.12 μB (for Co, give or take 0.13, the larger of two, on the octahedral site, at 10 K, by neutron diffraction, on a powder)."], "structure": {"cell": {"a": 5.57, "c": 3.619}, "sites": [["Sr", "2e", 0, 0.5, 0.5], ["Co", "1a", 0, 0, 0], ["Co", "1c", 0.5, 0.5, 0], ["O", "1b", 0, 0, 0.5], ["O", "4j", 0.2667, 0.2667, 0]], "relaxed_in": "r²SCAN+U (U = 2.3 eV on Co)", "starting_structure": "a calculated one from the Materials Project"}, "ground_state": {"method": "r²SCAN+U", "program": "dft", "energy_above_hull_meV_per_atom": 32, "band_gap_eV": 0.92, "magnetic_order": "antiferromagnetic", "kind_of_order_is_decided_in_this_method": false}, "notes_on_the_results": {"notes": ["The remaining notes are on the crystal's structure and ground state.", "Another structure of this formula, one from the Materials Project in space group Pnma, lies 31 meV per atom below the crystal."]}, "run_times": {"this_property": ["HSE06 single point with band energies (18 atoms, 36 k-points, bands at 6 k-points, spin-polarised): 59 s on 16 vCPUs (Intel Xeon)."]}}